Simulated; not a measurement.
{"step": "Ni(EtCp)2* → Ni(EtCp)* + (EtCp)*", "abbreviations": {"EtCp": "ethylcyclopentadienyl, C7H9"}, "face": "δ-Ni₂Si(100)", "about": "Part of a network of reactions for the thermal atomic layer deposition of Ni2Si on itself. The slab was cut from the crystal at rev-vdW-DF2's lattice (a = 5.016, b = 3.715, c = 7.040 Å), and is 6.9 Å thick, with its lowest 44% of atoms held and Ni outermost. In rev-vdW-DF2 it had the lowest surface energy, by only 1 to 3%, of 57 endings of 9 low-index faces that aren't polar, each in its smallest cell, at chemical potentials midway between those of the film's equilibria with its two neighbouring solids. In rev-vdW-DF2's tests of this slab with Cl, CO and an adatom, a finer k-mesh than the energies' moved an energy of adsorption by up to 0.007 eV (0.5%), a wider cell (where the site was the same) by 0.009 eV (0.7%), and more held layers by 0.07 eV (5.0%), where the percentages are of those energies' mean size. The film is taken to be this form of the crystal, though it may grow in another, or be amorphous.", "method": "Plane-wave PAW DFT in our DFT code. rev-vdW-DF2 made the structures and vibrations, from starts that learned potentials proposed, and r²SCAN+rVV10, optB88-vdW and RPBE are single points on those structures. optB88-vdW is close kin to rev-vdW-DF2, so their agreement shows little, and RPBE has no dispersion, so it binds large fragments too weakly. A star marks what is adsorbed. Each fragment is alone in its cell on a clean face, where a film that grows is crowded and rough. Energies are electronic, with no zero-point energy unless they say so. The slab is Ni72Si36, with its lowest 48 atoms held, in a cell of 1.57 nm² by 27.5 Å, with a dipole correction. Its k-mesh is 2×2 shifted for structures and 2×2 shifted for energies, which are extrapolated from a Gaussian smearing of 0.2 eV. Each energy had a search for lower electronic states. rev-vdW-DF2's also tested for a magnet, and the other methods have spin only where it found one. Wavenumbers are with the slab held still, so by the reduced mass the stretch of a bond to one of its atoms is too low, by up to about half where that atom is much the lighter. Reactants and products are each at their lowest found, and apart, from runs that aren't among those timed here. For a metal complex that any cycle doses, a whole silane, H2, O2, O3 and N2O, that is only among the forms in which it lands from the gas. Free molecules and solids were relaxed in rev-vdW-DF2 too, in cells and meshes of their own, and each method has one cutoff for them and the slab. Atoms count as bonded within 1.22 times the sum of their covalent radii plus 0.1 Å, and hollows of different stacking aren't told apart.", "search": "The learned potential PET-MAD began 64 scans, and refined the lowest, which it also tried at 24 other places. Another learned potential climbed from 32 copies of the lowest tops. DFT tried 4 of the lowest paths, and a lower one may exist. Moves between sites and conformers are taken to be faster than the step. One calculator jumped between all these structures, which is the likely cause of any warning on its trajectory's energy.", "known_errors": ["Against 15 barriers of small molecules on Ru, Rh, Ir and NiAl, derived from measurements (three are those of functionals that match molecular beams, one of them RPBE), the mean absolute error was 0.41 eV (46% of the mean size) in rev-vdW-DF2, 0.50 (55%) in r²SCAN+rVV10, 0.35 (39%) in optB88-vdW and 0.16 (18%) in RPBE. On average rev-vdW-DF2 put the 7 from the gas 0.56 eV (77%) too low, the 5 splittings on the surface 0.29 eV (31%) too low and the 3 recombinations 0.28 eV (22%) too high. In rev-vdW-DF2, 29 differences between them of over 0.2 eV (0.87 on average) were 58% off, and 86% had the right sign. So rev-vdW-DF2 missed our pass mark (0.2 eV and 25%, with differences under 50% off and 85% right in sign). RPBE met it. Trends between faces are barely tested. No measured case had a halogen, a precursor or a large ligand, or was on Mo or a silicide.", "In all 26 whole reactions that were checked against tabulated enthalpies (of metal halides, carbonyls and RuO₄), all four methods put the way from the gaseous precursor to the film too far uphill, by a mean 1.6 to 1.9 eV a molecule (47% to 57% of the mean size). Their spread doesn't show this error, and how it's shared among the steps is unknown.", "A random 162 steps were searched again on PET-MAD alone, about three times as hard and from another seed. In rev-vdW-DF2 its top was over 0.1 eV lower (about 14% of a typical barrier) in 24, and that much higher in 11. Only 10 of the lower ones were converged saddles that lead to the products, and those were at most 0.5 eV lower.", "As a test of the program alone, VASP made r²SCAN+rVV10 single points on the same structures for 1099 steps of smaller fragments without spin. Its barriers differed from our DFT code's by a mean 0.004 eV (0.6% of their mean size), and by at most 0.03."], "outcome": "On the lowest proposed path DFT couldn't converge this step's saddle, so the barrier is only an estimate, which may be too high or too low. The top is no stationary point: DFT relaxed it with its reacting coordinates held where PET-MAD's path was highest, and with springs on any other bond within the adsorbate that was about to part. Its distances from the slab were held too, as a first relaxation slid away from that point or was otherwise unsound. ", "reaction_energy_eV": {"rev-vdW-DF2": -2.55, "r²SCAN+rVV10": -2.76, "optB88-vdW": -2.36, "RPBE": -1.74, "range": "1.02 eV, 43% of their mean size (0.40 eV without RPBE)", "signs": "agree"}, "in_rev-vdW-DF2": {"apart": {"Ni(EtCp)2*": "C to 1 Ni (×3)", "Ni(EtCp)*": "Ni to 2 Ni and 2 Si; C to 1 Ni (×4)", "(EtCp)*": "C to 1 Ni (×4)"}, "at_the_top": {"bonds_to_the_slab_Å": {"H8–Ni(s)": [1.83], "C25–Ni(s)": [2.08], "C26–Ni(s)": [2.1], "C28–Ni(s)": [2.16], "C32–Ni(s)": [1.99]}, "own_bonds_Å": {"C2–C6": 1.53, "Ni1–C9": 2.16, "C6–C9": 1.49, "Ni1–C10": 2.14, "C9–C10": 1.43, "Ni1–C12": 2.08, "C10–C12": 1.42, "Ni1–C14": 2.08, "C12–C14": 1.45, "Ni1–C16": 2.14, "C9–C16": 1.44, "C14–C16": 1.42, "C18–C22": 1.53, "C22–C25": 1.5, "C25–C26": 1.43, "C26–C28": 1.45, "Ni1–C30": 2.0, "C28–C30": 1.47, "Ni1–C32": 2.02, "C25–C32": 1.48, "C30–C32": 1.47, "Ni1–H33": 1.72, "C32–H33": 1.21}, "bader_charge_e": -0.21, "bader_charges_e": {"Ni1": 0.53, "C2": 0.03, "C6": 0.07, "C9": -0.09, "C10": -0.11, "C12": -0.11, "C14": -0.11, "C16": -0.12, "C18": 0.02, "C22": 0.06, "C25": -0.08, "C26": -0.11, "C28": -0.11, "C30": -0.15, "C32": -0.27}, "work_function_eV": {"clean": 4.96, "with_it": 4.13}, "d_band_centre_of_the_bonded_atoms_when_clean_eV": -1.42, "largest_move_of_a_slab_atom_Å": 0.61, "wavenumbers_cm-1": "24 31 48 58 68 80 97 114 130 141 150 161 202 221 230 234 250 259 282 330 337 344 411 418 444 543 554 570 591 604 631 641 684 720 753 758 767 778 797 811 824 829 864 867 881 958 963 967 977 1010 1012 1019 1026 1036 1043 1047 1059 1118 1174 1186 1206 1227 1232 1244 1251 1280 1293 1315 1321 1332 1340 1359 1362 1395 1401 1432 1434 1436 1437 1449 1452 2017 2547 2651 2871 2925 2934 2934 2972 2993 3001 3009 3010 3057 3098 3106 3129 3134 3148", "structure_Å": "Ni1 0.00 0.00 2.60; C2 -4.11 1.95 3.10; H3 -4.17 2.16 4.18; H4 -5.12 1.78 2.71; H5 -3.70 2.84 2.60; C6 -3.22 0.73 2.85; H7 -3.66 -0.18 3.28; H8 -3.17 0.52 1.73; C9 -1.82 0.91 3.33; C10 -1.19 0.15 4.37; H11 -1.65 -0.68 4.91; C12 0.12 0.67 4.57; H13 0.85 0.32 5.29; C14 0.30 1.78 3.65; H15 1.20 2.38 3.55; C16 -0.90 1.92 2.90; H17 -1.08 2.65 2.11; C18 1.67 -5.11 2.85; H19 1.07 -5.94 3.26; H20 2.21 -5.49 1.97; H21 2.41 -4.82 3.61; C22 0.76 -3.94 2.48; H23 0.26 -3.58 3.40; H24 -0.06 -4.28 1.82; C25 1.45 -2.76 1.86; C26 2.83 -2.40 1.99; H27 3.59 -3.02 2.47; C28 3.01 -0.98 1.73; H29 3.85 -0.42 2.13; C30 1.67 -0.40 1.58; H31 1.60 0.59 1.06; C32 0.73 -1.52 1.50; H33 -0.43 -1.48 1.84; Ni(s) -3.76 0.72 0.01; Ni(s) 2.46 -3.22 0.10; Ni(s) 3.76 -1.09 -0.29; Ni(s) -0.57 -1.28 0.01"}}, "notes": ["Ni(EtCp)2* is taken as it lands from the gas, with no full bond from its Ni to the slab. A form with one may be much lower, and may be the one in which it lands on another face.", "Whatever has over nine atoms other than H is in a wider cell than the rest. Each energy is taken against its own cell's clean slab."], "run_times": ["a search for a fragment's poses with the learned potential PET-MAD (141 atoms): 2,259 s on 16 vCPUs (AMD EPYC).", "a search for a step's saddles with the learned potential PET-MAD (141 atoms): 8,067 s on 16 vCPUs (AMD EPYC).", "rev-vdW-DF2 search for a saddle and its ends in our DFT code, with the learned potential PET-MAD choosing the steps, 3 runs (141 atoms): 1,791 to 7,197 s each on 16 vCPUs (AMD EPYC).", "rev-vdW-DF2 relaxation of a slab in our DFT code (108 atoms): 70 s on 16 vCPUs (AMD EPYC).", "rev-vdW-DF2 single point on a slab in our DFT code, with a search for lower electronic states, 3 runs (108 to 141 atoms): 66 to 684 s each on 16 vCPUs (AMD EPYC).", "r²SCAN+rVV10 single point on a slab in our DFT code, with a search for lower electronic states, 2 runs (108 to 141 atoms): 386 to 559 s each on 16 vCPUs (AMD EPYC, Intel Xeon).", "optB88-vdW single point on a slab in our DFT code, with a search for lower electronic states, 2 runs (108 to 141 atoms): 63 to 70 s each on 16 vCPUs (AMD EPYC).", "RPBE single point on a slab in our DFT code, with a search for lower electronic states, 2 runs (108 to 141 atoms): 69 to 127 s each on 16 vCPUs (AMD EPYC, Intel Xeon).", "searches for saddles and their ends with a learned potential, and not DFT (141 atoms): 42 s on one shared H100.", "rev-vdW-DF2 relaxation of a held top in our DFT code, with the learned potential PET-MAD choosing the steps, 2 runs (141 atoms): 119 to 322 s each on 16 vCPUs (AMD EPYC, Intel Xeon).", "rev-vdW-DF2 force constants of an adsorbate by finite differences in our DFT code, 6 runs (141 atoms): 879 to 2,780 s each on 16 vCPUs (AMD EPYC, Intel Xeon)."]}